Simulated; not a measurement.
{"formula": "Mg2In2Se5", "space_group": "P-3m1", "property": "core-level binding energy in X-ray photoemission", "of": {"line": "Se 3d5/2"}, "method": {"name": "HSE06 without the valence electrons' spin–orbit coupling, with a core electron taken out of one atom in a supercell of 81 atoms, and the valence electrons relaxed (ΔSCF)", "program": "dft", "known_error": "In our tests without moments, this calculation in HSE06 put 15 measured lines of elements past Ti too low by 0.4 to 2.8 eV, so only differences between one element's crystals should be set against measurements."}, "notes": ["The hole leaves the supercell charged. The DFT code adds 0.25 eV for its periodic images, with the electrons' permittivity of 6.2 to 6.6 that it gives in r²SCAN.", "Counted from the valence band's top, an energy tells as much of that top as of the atom's charge, and a spectrum that is counted from the Fermi level would lie higher.", "The sites of Se are numbered as the structure lists them, and a value without a site is the mean over its atoms.", "The energies are the calculation's own, with no measured line to set their scale. In the supercell, the DFT code's search for a lower state of the electrons was off. Satellites, vibrations and surfaces are left out."], "caution": "The crystal's structure or ground state is in some doubt; see the notes after the results.", "values": {"binding_energy_from_the_valence_band_top_eV": 52.5, "binding_energy_from_the_valence_band_top_by_site_eV": {"Se1": 51.75, "Se2": 53.12, "Se3": 52.24}, "counted_from": "the valence band's top"}, "structure": {"cell": {"a": 4.021, "c": 16.431}, "sites": [["Mg", "2d", "1/3", "2/3", 0.0957], ["In", "2d", "1/3", "2/3", 0.6714], ["Se", "1a", 0, 0, 0], ["Se", "2d", "1/3", "2/3", 0.404], ["Se", "2d", "1/3", "2/3", 0.8233]], "relaxed_in": "r²SCAN+rVV10", "starting_structure": "a calculated one, made by putting other elements into a structure from the Materials Project or the Crystallography Open Database and relaxing it with the learned potential PET-OMat"}, "ground_state": {"method": "r²SCAN+rVV10", "program": "dft", "energy_above_hull_meV_per_atom": 11, "magnetic_order": "none"}, "notes_on_the_results": {"notes": ["The same calculation in plain r²SCAN gives a mean of 53.75 eV. Part of that difference is the core's own, and alike in all of the element's crystals.", "The remaining notes are on the crystal's structure and ground state.", "At its size, the gap in r²SCAN+rVV10 is typically 20 to 40% too narrow, by our tests, and can be under half the real one."]}, "run_times": {"this_property": ["HSE06 single point (9 atoms, 98 k-points): 23 s on 16 vCPUs (AMD EPYC).", "r²SCAN DFPT permittivity and Born charges with their ground state (9 atoms, 225 k-points, further k-points of its own for the field's response): 42 s on 16 vCPUs (AMD EPYC).", "pydefect, image-charge correction: 2 s on 4 vCPUs (AMD EPYC).", "HSE06 ΔSCF core-level binding energy from a ground state and a spin-polarised core-hole run, 3 runs (81 atoms, 9 k-points): 64 min to 2.1 h each on 32 vCPUs (Intel Xeon), summing to 4.8 h.", "r²SCAN+rVV10 single point (9 atoms, 81 k-points): 18 s on 4 vCPUs (AMD EPYC).", "r²SCAN single point (9 atoms, 81 k-points): 31 s on 4 vCPUs (AMD EPYC).", "r²SCAN ΔSCF core-level binding energy from a ground state and a spin-polarised core-hole run, 3 runs (81 atoms, 9 k-points): 3.0 to 7.0 min each on 16 vCPUs (AMD EPYC), summing to 16 min.", "Together these used 157 vCPU-hours."]}}